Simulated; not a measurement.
{"formula": "NaLuS2", "space_group": "R-3m", "property": "point defect", "of": {"defect": "Na vacancy"}, "method": {"name": "r²SCAN supercell at one k-point, searched from several starting structures in PBEsol, corrected for its size, and set against HSE06's band edges", "program": "VASP 6.6.1, with our DFT code for the band edges and the permittivity, and pydefect 0.10.1 for the correction"}, "notes": ["Charges from +1 to −1 were calculated, in a supercell of 48 atoms whose images lie 10.4 Å apart. There, at one mean-value k-point, away from Γ, VASP relaxed eight defect structures with PBEsol, and then, with r²SCAN, the best at each charge that the defect held. A relaxation stops, often at its first step in the second functional, once it is predicted to gain under 4 meV more in the first or 8 meV in the second, and that gain is counted. One that runs out of steps may have up to 50 meV left. The size correction (after Kumagai and Oba) uses a static permittivity of 8.2 to 14.1 by axis.", "The remaining notes are on the crystal's structure and ground state.", "The gap in r²SCAN is typically 20 to 30% too narrow, by our tests."], "caution": "Some of these results are doubtful; see the notes after them.", "structure": {"cell": {"a": 3.886, "c": 19.825}, "sites": [["Na", "3a", 0, 0, 0], ["Lu", "3b", 0, 0, 0.5], ["S", "6c", 0, 0, 0.2414]], "relaxed_in": "r²SCAN", "starting_structure": "a measured one from the Crystallography Open Database"}, "values": {"host_band_gap_eV": 3.28, "stable_charges": [1, -1], "further_charges_may_be_stable": true, "transition_levels": [{"charges": "+1/-1", "above_valence_band_eV": 0.17, "below_conduction_band_eV": 3.11}], "formation_energy_with_fermi_level_at_valence_band_top_eV": {"+1": 1.33, "-1": 1.67}, "formation_energy_with_fermi_level_in_mid_gap_eV": 0.03, "growth_for_these_energies": {"favours_the_defect": "most", "chemical_potentials_from_elements_at_0_K_eV": {"Na": -2.61}, "in_equilibrium_with": ["elemental S", "solid Lu₂S₃ (structure by analogy)"]}, "opposite_growth": {"chemical_potentials_from_elements_at_0_K_eV": {"Na": 0.0}, "in_equilibrium_with": ["elemental Na"], "adds_to_formation_energy_eV": 2.61}}, "ground_state": {"method": "r²SCAN", "program": "our DFT code", "energy_above_hull_meV_per_atom": 0, "magnetic_order": "none"}, "notes_on_the_results": {"notes": ["Aligned by the mean electrostatic potential, HSE06's valence-band top lies 0.40 eV below r²SCAN's, and its conduction-band bottom 0.20 eV above r²SCAN's, whose gap is 2.68 eV with the supercell's settings. Unless it is said below, a deep level stays put while those edges move, so its depth changes by that edge's shift.", "The level (+1/−1) takes more than one electron at once, but there the charge 0 lies 0.09 eV higher by a hydrogen-like estimate, so near that a negative U isn't shown.", "At a charge of −1, its 6 nearest S (at first 2.89 Å away) move about 0.05 Å outwards. At a charge of +1, one S atom nearby moves 1.0 Å towards the site, and then has 1 S at 2.12 Å, while one other S atom moves 1.0 Å towards the site.", "With the Fermi level at the valence-band top, Lu on Na's site and a distant vacancy of Lu together cost 0.9 eV less, so there this vacancy may turn into such a pair.", "With the Fermi level less than 1.61 eV below the conduction-band bottom its energy is below zero, so it would form until it had pushed the Fermi level back.", "The level (+1/−1) lies inside r²SCAN's own valence band, and would leave the gap if it moved with that edge to HSE06's. Only the nearest neighbours are listed, so longer bonds may be left out. HSE06 often makes so wide a gap too narrow, by a few tenths of an eV or, in the widest, by over 2 eV, so levels may lie further from one edge or both than is given, and one just inside the true gap may be missed. The edges' error also passes into the formation energies of charged states, and of those with a shallow or localised carrier."], "on_the_method": {"known_error": "This sort of defect wasn't checked systematically, but donors' levels deeper than 0.1 eV were 0.4 eV from measured ones on average, and anion vacancies' 0.6 eV; formation energies were 0.5 eV off for Schottky and Frenkel pairs, nearly all in halides, and a like calculation of neutral oxygen vacancies was 0.8 eV off."}}, "run_times": {"this_property": ["Our DFT code, r²SCAN single point (4 atoms, 108 k-points): 4 s on 4 vCPUs (Intel Xeon).", "Our DFT code, HSE06 single point (4 atoms, 108 k-points): 8 s on 16 vCPUs (AMD EPYC).", "Our DFT code, r²SCAN single point with band energies (4 atoms, 256 k-points, bands at 4 k-points): 8 s on 4 vCPUs (Intel Xeon).", "Our DFT code, r²SCAN DFPT Γ-point phonons, permittivity and Born charges with their ground state (4 atoms, 108 k-points, further k-points of its own for the field's response): 42 s on 4 vCPUs (Intel Xeon).", "pydefect, finite-size charge corrections, 11 runs: 2 to 4 s each on 4 vCPUs, summing to 30 s.", "Its runs, timed or not, include those on the perfect crystal, and any on an element, but not those behind its hull of competing phases."]}}